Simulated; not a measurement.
{"title": "The residual resistivity of CoSi2 (fluorite) with H between the sites, 12.1 for each 100 of all its sites", "composition, at.%": {"Co": 29.7, "Si": 59.5, "H": 10.8}, "the perfect crystal": "CoSi2 (fluorite), Fm-3m (225)", "series": ["The residual resistivity of CoSi2 (fluorite) with H between the sites", "The residual resistivity of CoSi2 (fluorite) with defects, about 12 for each 100 of all the crystal's sites", "The residual resistivity of conductors with H between the sites, about 12 for each 100 of all the crystal's sites"], "method": "The Kubo–Greenwood formula, summed by our own script on the levels and velocities of plane-wave PAW DFT in VASP 6.6.1, in r²SCAN, PBEsol and LDA, all on structures that PBEsol relaxed at 400 eV on 2×2×2 k-points. Each method has one self-consistent run on each cell, on 8 other inequivalent k-points, at 400 eV, with a Gaussian smearing of 0.1 eV and the PBE PAW datasets H, Si and Co. These cells have no spin, since PBEsol, begun with parallel moments, had kept none over 0.15 μB by the end of its relaxation, though its iterations can lose weak ones. A periodic cell conducts perfectly by itself, so each one's conductivity, as a mean over directions, was summed with an added scattering rate η of 0.1 to 0.5 eV (a Lorentzian's half width), and fitted to 1/(ρ + aη) + cη. The result is the cells' mean ρ, and the extrapolation is our own. The atoms are at rest, so it leaves out phonons, as well as grain boundaries, surfaces, spin–orbit coupling and localisation beyond the cell.", "structures found by": "Three supercells of different shapes each had 69 Co and 138 Si sites. In each, 25 H atoms were put at random, but at least 2.1 Å apart, on images of one place. That place is the lowest that the learned potential PET-MAD found for a lone one, by relaxing it from 5 holes and points between neighbours. Each cell was shaken and relaxed on PET-MAD, and PBEsol then relaxed its atoms and its cell. The disorder is frozen in, and wasn't annealed. We didn't calculate whether the crystal would hold so much, or would hold it in this form, so a real film may instead have other defects, clusters or a second phase.", "our tests": "We compared about 680 of our results with about 3 defects for each 100 sites, in PBEsol, with the dilute limit by another method and program, which they needn't match exactly. In hosts with ample carriers, about 530 defects with no spin gave a median of 0.99 times that limit, with four fifths between 0.78 and 1.22 times, and all between 0.3 and 2.5. Another 70 weak scatterers, whose limit is under 5 µΩ·cm, gave 0.8 to 2.3 times, and 34 that were run with spin 0.2 to 1.9. In semimetals and other hosts with few carriers, 46 gave 0.1 to 3.3 times. That leaves out the cases that we call unresolved and ten whose guests lay in another place, and no larger amount was compared. The functionals share these errors, so their spread is no bound on them.", "lab check": "This method narrowly passed its lab check on crystals. r²SCAN (or PBEsol, for three with moments) was off by a factor of 1.32 on average, where our limit for passing is 1.35, against the measured residual resistivities of 21 crystals with 2 to 26% of vacancies or solutes. It gave 0.6 to 1.3 times the measured value, but 3.5 times for one nitride whose perfect crystal is unstable. It put in the right order all ten pairs that differ only in amount, and whose measured values differ by over 20%. None had interstitials or exchanged atoms, and none was of NiAl, TiN, Ru, Mo, Rh or Ir.", "doubts": ["Some of these results are doubtful; see the notes after them."], "results": {"r²SCAN": {"the residual resistivity, in µΩ·cm": 16.0, "the same from each cell alone, µΩ·cm": [15.2, 16.9, 15.9], "the same from η of 0.2 to 0.6 eV, µΩ·cm": 18.1, "the same for the perfect crystal, which should give zero, µΩ·cm": 0.3, "states at the Fermi level, per eV and atom": 0.22, "the perfect crystal's states there": 0.31}, "PBEsol": {"the residual resistivity, in µΩ·cm": 15.5, "the same from each cell alone, µΩ·cm": [15.1, 16.1, 15.3], "the same from η of 0.2 to 0.6 eV, µΩ·cm": 17.7, "the same for the perfect crystal, which should give zero, µΩ·cm": 0.4, "states at the Fermi level, per eV and atom": 0.23, "the perfect crystal's states there": 0.34}, "LDA": {"the residual resistivity, in µΩ·cm": 15.2, "the same from each cell alone, µΩ·cm": [15.0, 15.7, 15.0], "the same from η of 0.2 to 0.6 eV, µΩ·cm": 17.4, "the same for the perfect crystal, which should give zero, µΩ·cm": 0.4, "states at the Fermi level, per eV and atom": 0.23, "the perfect crystal's states there": 0.34}}, "the methods' range, as % of their mean": 5, "the resistivity over the number of defects for each 100 of all the sites, µΩ·cm": {"r²SCAN": 1.3, "PBEsol": 1.3, "LDA": 1.3}, "the relaxed cells, in PBEsol": {"density, g/cm³": 5.0, "the perfect crystal's density, g/cm³": 5.09, "swelling over the perfect crystal with as many sites, % by volume (unsure by 0.5 points or more)": 2.2, "a guest's mean number of host atoms within 1.25 times its distance from the second nearest": {"Si": 3.9, "Co": 1.0}, "the largest principal strain of any cell against the perfect crystal, at equal volumes, % (unsure by up to 2 points)": 1.3, "rms move of the atoms from their sites, Å": 0.11, "shortest and typical distance from an atom of the first element to the nearest of the second, Å": {"H–H": [1.99, 3.35], "H–Co": [1.47, 1.47], "H–Si": [1.69, 1.96], "Co–Co": [3.55, 3.68], "Co–Si": [2.2, 2.28], "Si–Si": [2.5, 2.59]}}, "the first cell": {"vectors, Å": [[5.311, -8.126, 8.043], [-10.586, -8.096, -2.676], [7.952, -8.113, -10.701]], "atoms, Å": [["H", 9.52, -10.79, -8.01], ["H", -1.06, -16.09, -7.93], ["H", 3.73, -8.1, -8.06], ["H", 8.98, -16.23, -5.27], ["H", 4.38, -13.44, -0.08], ["H", -0.11, -5.38, -1.56], ["H", -5.31, -13.49, 1.1], ["H", -2.47, -8.14, -3.77], ["H", 1.63, -21.59, -5.36], ["H", 0.06, -15.21, 2.64], ["H", 1.06, -8.08, -0.05], ["H", -5.3, -13.42, -9.62], ["H", -0.96, -8.18, -5.31], ["H", -2.64, -5.49, 1.13], ["H", -2.65, -11.87, -5.32], ["H", 6.95, -19.06, -2.73], ["H", 5.33, -13.5, -4.34], ["H", -5.45, -9.2, -5.39], ["H", 5.37, -10.82, -6.95], ["H", -0.04, -3.83, -0.04], ["H", 1.06, -10.98, 2.67], ["H", 2.71, -16.3, -1.11], ["H", 1.57, -5.29, -5.31], ["H", -2.51, -17.81, 2.67], ["H", 6.91, -16.24, 0.0], ["Si", 1.32, -14.92, -9.33], ["Si", 3.94, -12.28, -6.7], ["Si", 3.9, -12.17, -9.33], ["Si", 6.72, -9.36, -6.67], ["Si", 6.59, -9.44, -9.31], ["Si", -1.3, -14.78, -9.44], ["Si", 1.33, -17.55, -6.62], ["Si", 3.95, -14.99, -4.04], ["Si", 4.01, -14.92, -6.7], ["Si", 6.72, -12.06, -4.06], ["Si", 6.72, -12.26, -6.69], ["Si", -1.3, -17.58, -6.58], ["Si", -1.28, -17.52, -9.31], ["Si", 1.33, -14.9, -6.67], ["Si", 4.05, -17.63, -4.01], ["Si", 6.66, -14.77, -1.45], ["Si", 6.72, -14.96, -4.04], ["Si", 9.28, -12.13, -1.34], ["Si", 9.31, -12.15, -3.96], ["Si", 1.35, -17.55, -4.0], ["Si", 6.71, -17.63, -1.34], ["Si", 3.85, -6.7, -6.63], ["Si", 9.31, -14.77, -1.36], ["Si", 1.41, -20.19, -1.37], ["Si", 1.37, -20.17, -3.94], ["Si", 4.14, -17.69, -1.37], ["Si", -1.26, -12.18, -9.4], ["Si", 1.33, -9.56, -6.6], ["Si", -1.31, -14.75, -6.54], ["Si", 1.36, -12.21, -4.01], ["Si", 1.34, -12.24, -6.64], ["Si", 4.0, -9.43, -4.04], ["Si", 3.88, -9.48, -6.6], ["Si", -3.97, -14.77, -6.69], ["Si", -3.9, -14.87, -9.34], ["Si", -1.26, -12.17, -6.75], ["Si", 1.37, -14.9, -3.96], ["Si", 4.03, -12.08, -1.49], ["Si", 3.95, -12.08, -4.11], ["Si", 6.6, -9.41, -1.35], ["Si", 6.64, -9.42, -4.02], ["Si", -1.34, -14.81, -3.98], ["Si", 1.3, -17.64, -1.33], ["Si", 4.11, -14.87, 1.36], ["Si", 4.14, -14.89, -1.46], ["Si", 6.6, -12.04, 1.23], ["Si", 6.6, -12.12, -1.38], ["Si", -1.33, -17.49, -1.38], ["Si", -1.34, -17.53, -3.98], ["Si", 1.37, -14.82, -1.34], ["Si", 6.65, -14.84, 1.35], ["Si", -6.63, -12.06, -6.75], ["Si", 9.18, -12.06, 1.31], ["Si", -3.82, -9.43, -6.75], ["Si", -4.02, -12.09, -6.78], ["Si", -1.22, -9.66, -3.87], ["Si", -1.23, -9.55, -6.76], ["Si", 1.34, -6.8, -3.94], ["Si", -1.25, -12.21, -3.9], ["Si", 1.33, -9.58, -1.39], ["Si", 1.32, -9.47, -4.0], ["Si", 3.97, -6.73, -1.35], ["Si", 3.98, -6.71, -4.04], ["Si", -4.05, -12.12, -3.92], ["Si", -1.3, -14.87, -1.33], ["Si", 1.38, -12.35, 1.25], ["Si", 1.42, -12.19, -1.36], ["Si", 3.9, -9.46, 1.31], ["Si", 3.95, -9.39, -1.38], ["Si", -4.02, -14.85, -1.33], ["Si", -3.99, -14.81, -4.01], ["Si", -1.31, -12.23, -1.28], ["Si", 1.53, -14.93, 1.27], ["Si", 3.96, -12.15, 4.04], ["Si", 4.01, -12.07, 1.4], ["Si", 6.49, -9.46, 3.95], ["Si", 6.57, -9.4, 1.3], ["Si", -1.38, -14.94, 1.29], ["Si", 1.32, -3.9, -3.97], ["Si", -6.62, -9.44, -3.86], ["Si", -1.31, -17.54, 1.17], ["Si", -3.93, -6.77, -3.9], ["Si", -3.91, -9.53, -3.9], ["Si", -1.38, -6.87, -1.29], ["Si", -1.2, -6.6, -3.91], ["Si", 1.43, -3.92, -1.42], ["Si", -3.98, -12.2, -1.27], ["Si", -1.27, -9.54, 1.36], ["Si", -1.29, -9.54, -1.26], ["Si", 1.32, -6.68, 1.39], ["Si", 1.4, -6.68, -1.43], ["Si", -6.61, -12.12, -1.31], ["Si", -6.59, -12.1, -4.02], ["Si", -3.95, -9.49, -1.28], ["Si", -1.26, -12.26, 1.36], ["Si", 1.29, -9.51, 4.03], ["Si", 1.33, -9.49, 1.33], ["Si", 3.86, -6.85, 4.01], ["Si", 3.93, -6.74, 1.32], ["Si", -3.9, -12.12, 1.34], ["Si", -1.37, -14.96, 4.08], ["Si", -4.01, -4.1, -1.28], ["Si", 1.32, -12.32, 4.1], ["Si", 3.89, -9.46, 6.73], ["Si", 3.89, -9.48, 4.02], ["Si", -4.02, -14.9, 3.98], ["Si", -3.95, -14.98, 1.33], ["Si", -1.29, -12.26, 3.99], ["Si", 1.21, -1.34, -1.28], ["Si", -6.63, -6.78, -1.34], ["Si", -6.61, -9.45, -1.27], ["Si", 3.92, -14.99, -9.35], ["Si", -3.95, -6.8, -1.26], ["Si", 6.63, -12.08, -9.27], ["Si", -1.47, -3.93, -1.38], ["Si", -9.27, -9.34, -1.4], ["Si", -3.94, -9.51, 1.4], ["Si", 6.66, -14.91, -6.69], ["Si", -1.23, -6.84, 1.32], ["Si", 9.31, -12.2, -6.58], ["Si", 1.41, -4.08, 1.34], ["Si", 1.32, -17.55, -9.34], ["Si", -3.97, -12.19, 4.0], ["Si", 6.69, -17.55, -4.07], ["Si", -1.28, -9.51, 4.01], ["Si", 9.31, -14.78, -3.91], ["Si", 1.31, -6.71, 3.98], ["Si", 1.39, -20.18, -6.76], ["Si", -6.68, -12.07, 1.35], ["Si", 4.02, -17.61, -6.7], ["Si", 6.65, -20.46, -4.09], ["Si", 3.95, -9.53, -9.35], ["Si", 9.25, -17.71, -3.93], ["Si", 11.9, -14.92, -1.23], ["Si", 11.9, -14.93, -4.08], ["Si", 4.01, -20.3, -4.04], ["Si", -1.34, -14.86, -12.06], ["Si", 1.34, -12.27, -9.28], ["Co", -0.02, -16.2, -10.71], ["Co", 2.64, -13.58, -10.67], ["Co", 5.27, -10.84, -10.61], ["Co", -0.01, -18.87, -7.98], ["Co", 2.65, -16.27, -7.98], ["Co", 5.34, -13.56, -8.09], ["Co", 8.05, -10.8, -8.0], ["Co", 2.69, -18.91, -5.34], ["Co", 5.35, -16.25, -5.37], ["Co", 7.99, -13.53, -5.31], ["Co", 5.47, -19.01, -2.72], ["Co", 8.01, -16.23, -2.64], ["Co", 10.75, -13.46, -2.66], ["Co", -2.65, -13.48, -10.71], ["Co", -2.54, -16.13, -7.96], ["Co", 0.01, -13.55, -8.0], ["Co", 2.62, -10.86, -7.96], ["Co", 5.2, -8.1, -7.94], ["Co", 0.0, -16.18, -5.28], ["Co", 2.67, -13.59, -5.33], ["Co", 5.36, -10.8, -5.48], ["Co", -0.02, -18.89, -2.67], ["Co", 2.73, -16.3, -2.58], ["Co", 5.33, -13.48, -2.87], ["Co", 7.94, -10.78, -2.65], ["Co", 5.42, -16.24, -0.02], ["Co", 7.91, -13.48, -0.03], ["Co", -5.31, -13.44, -8.14], ["Co", -2.57, -10.81, -8.08], ["Co", -2.7, -13.34, -5.33], ["Co", 0.01, -10.89, -5.32], ["Co", 2.59, -8.09, -5.31], ["Co", -2.67, -16.15, -2.68], ["Co", 0.06, -13.54, -2.63], ["Co", 2.67, -10.8, -2.74], ["Co", 5.3, -8.05, -2.72], ["Co", 0.1, -16.2, -0.01], ["Co", 2.9, -13.54, -0.06], ["Co", 5.24, -10.74, -0.06], ["Co", 5.4, -13.44, 2.72], ["Co", 7.89, -10.73, 2.63], ["Co", -5.26, -10.66, -5.39], ["Co", -2.45, -8.13, -5.25], ["Co", -5.34, -13.49, -2.66], ["Co", -2.63, -10.88, -2.59], ["Co", 0.01, -8.13, -2.61], ["Co", 2.69, -5.32, -2.72], ["Co", -2.65, -13.57, 0.03], ["Co", 0.08, -10.92, 0.02], ["Co", 2.54, -8.07, -0.03], ["Co", -2.67, -16.35, 2.69], ["Co", 0.08, -13.74, 2.66], ["Co", 2.54, -10.91, 2.69], ["Co", 5.19, -8.13, 2.66], ["Co", 5.23, -10.77, 5.38], ["Co", -7.95, -10.77, -2.64], ["Co", -5.25, -8.12, -2.63], ["Co", -2.64, -5.42, -2.6], ["Co", -5.29, -10.8, 0.05], ["Co", -2.61, -8.18, 0.06], ["Co", 0.01, -5.31, -0.08], ["Co", -5.32, -13.54, 2.57], ["Co", -2.57, -10.88, 2.7], ["Co", 0.05, -8.12, 2.67], ["Co", 2.65, -5.38, 2.71], ["Co", -2.68, -13.59, 5.3], ["Co", 0.02, -10.91, 5.36], ["Co", 2.51, -8.14, 5.39], ["Co", 13.16, -16.22, -2.65]]}, "notes_on_the_results": {"doubts": ["A relaxation stopped early, with forces of up to 0.09 eV/Å and pressures of up to 0.3 GPa."]}, "run_times": ["relaxations with the learned potential PET-MAD, and not DFT, 5 runs (55 to 232 atoms): 41 to 99 s each on 4 vCPUs (AMD EPYC).", "PBEsol test for moments, in VASP, 4 runs (207 to 232 atoms): 2,095 to 2,333 s each on 32 vCPUs (AMD EPYC).", "PBEsol relaxation, in VASP, 8 runs (207 to 232 atoms): 724 to 4,805 s each on 32 vCPUs (AMD EPYC, Intel Xeon).", "r²SCAN single point with optical matrix elements, in VASP, 6 runs (207 to 232 atoms): 1,661 to 4,579 s each on 32 vCPUs (AMD EPYC, Intel Xeon).", "PBEsol single point with optical matrix elements, in VASP, 6 runs (207 to 232 atoms): 1,045 to 2,212 s each on 32 vCPUs (AMD EPYC, Intel Xeon).", "LDA single point with optical matrix elements, in VASP, 6 runs (207 to 232 atoms): 1,240 to 2,415 s each on 32 vCPUs (AMD EPYC, Intel Xeon)."]}